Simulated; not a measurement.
{"formula": "Ti7O13", "space_group": "P-1", "property": "magnetic ordering temperature, exchange couplings and magnons", "method": {"name": "r²SCAN+U (U = 1.4 eV on Ti) fit to collinear orders' energies, with a classical Monte Carlo", "program": "The DFT code and UppASD 6.0.2", "known_error": "On oxides and fluorides with a U it was mostly too low, and came within a quarter of the measured ordering temperature for 7 of 9 in our first test but only 1 of 11 in a second, where it gave 0.1 to 2 times the measured one, and it was far too high for a ferromagnetic iodide."}, "notes": ["These values belong to the calculated collinear order, which may well not be the real one, and another order would have others.", "The couplings are from the energies of collinear orders, with the relaxed crystal held. 24 runs were made, in cells of up to 80 atoms. The k-meshes have 24 to 48 points.", "The model leaves out anisotropy, which can hold a collinear order against a small gain.", "The Curie–Weiss temperature is much rougher than an ordering temperature, and can have the wrong sign where couplings compete.", "A coupling's neighbours are the number of such pairs that an atom of its first site has, on average.", "With the same couplings, quantum spins S would have mean-field and Curie–Weiss temperatures (S + 1)/S times as large as these classical ones.", "With a U the couplings and magnons may still be too strong. Classical spins order too low, which can hide that in the temperature.", "An element's sites are numbered as they come in the structure.", "The remaining notes are on the crystal's structure and ground state.", "r²SCAN+U can choose the wrong magnetic order, or give one to a crystal that really has none.", "A U can give moments to a compound with one d electron that really has none, as it does the metal SrVO₃, and VO₂, whose ions really pair."], "caution": "Some of these results are doubtful; see the notes after them.", "values": {"curie_temperature_K": null, "mean_field_temperature_K": null, "curie_weiss_temperature_K": -2.8, "model_keeps_the_order": false, "magnon_bandwidth_meV": null, "mean_spins_with_what_they_induce_μB": {"Ti1": 1.0, "Ti2": 1.0, "Ti3": 1.0}, "chief_couplings": [{"pair": "Ti3–Ti3", "distance_Å": 3.31, "neighbours": 1, "spins": "opposed", "J_meV": -4.12}, {"pair": "Ti3–Ti3", "distance_Å": 5.21, "neighbours": 1, "spins": "opposed", "J_meV": -3.93}, {"pair": "Ti3–Ti3", "distance_Å": 5.58, "neighbours": 1, "spins": "opposed", "J_meV": 0.41}, {"pair": "Ti1–Ti2", "distance_Å": 3.57, "neighbours": 2, "spins": "parallel", "J_meV": 3.12}, {"pair": "Ti1–Ti2", "distance_Å": 5.59, "neighbours": 2, "spins": "parallel", "J_meV": 0.43}, {"pair": "Ti2–Ti3", "distance_Å": 5.41, "neighbours": 2, "spins": "half opposed", "J_meV": 0.79}, {"pair": "Ti1–Ti3", "distance_Å": 5.46, "neighbours": 2, "spins": "half opposed", "J_meV": 0.17}, {"pair": "Ti1–Ti3", "distance_Å": 6.44, "neighbours": 2, "spins": "half opposed", "J_meV": -0.14}, {"pair": "Ti1–Ti1", "distance_Å": 7.15, "neighbours": 2, "spins": "parallel", "J_meV": -2.53}]}, "structure": {"cell": {"a": 5.586, "b": 7.147, "c": 11.329, "alpha": 83.6, "beta": 89.4, "gamma": 71.47}, "sites": [["Ti", "1a", 0, 0, 0], ["Ti", "1c", 0, 0.5, 0], ["Ti", "2i", 0.2062, 0.2871, 0.5573], ["Ti", "2i", 0.2132, 0.7856, 0.5538], ["Ti", "2i", 0.2094, 0.4918, 0.2948], ["Ti", "2i", 0.2149, 0.9963, 0.292], ["Ti", "2i", 0.3902, 0.2595, 0.8536], ["Ti", "2i", 0.3901, 0.7607, 0.8574], ["O", "2i", 0.0406, 0.4186, 0.8274], ["O", "2i", 0.0467, 0.5775, 0.5909], ["O", "2i", 0.1184, 0.7256, 0.9443], ["O", "2i", 0.1319, 0.7357, 0.3773], ["O", "2i", 0.149, 0.8674, 0.7054], ["O", "2i", 0.2031, 0.0415, 0.4697], ["O", "2i", 0.2418, 0.9047, 0.1419], ["O", "2i", 0.291, 0.0273, 0.8944], ["O", "2i", 0.3153, 0.217, 0.2487], ["O", "2i", 0.3725, 0.3261, 0.011], ["O", "2i", 0.4373, 0.1845, 0.6858], ["O", "2i", 0.4528, 0.3464, 0.44], ["O", "2i", 0.5083, 0.4955, 0.7955]], "relaxed_in": "r²SCAN+U (U = 1.4 eV on Ti)", "starting_structure": "a measured one from the Crystallography Open Database"}, "ground_state": {"method": "r²SCAN+U", "program": "dft", "energy_above_hull_meV_per_atom": 1, "magnetic_order": "ferrimagnetic", "kind_of_order_is_decided_in_this_method": false}, "notes_on_the_results": {"notes": ["They are fitted to E = −Σ J e·e over pairs of unit vectors, so a positive J favours parallel spins. There are 16 couplings, out to 7.1 Å, which take in those of longer bonds. Of the couplings, 7 are too small to tell from none, and taken as none. The fit misses the energies by 0.08 meV per spin, where those energies span 7.7 meV per spin.", "All of one atom's couplings add up to: Ti1 +2.03, Ti2 +7.09, Ti3 +7.64 meV. In such a sum each counts as positive where it favours this order. In the model, parallel spins lie 3.4 meV per spin above this order, with the structure held.", "Cooled in UppASD, the model ends in a spiral or canted state, 0.63 meV per spin below this order. That gain is 17.2% of the cooled state's energy. In that state the Ti1–Ti2 pairs at 3.57 Å that are parallel in this order have a mean cosine of +0.60, and the Ti1–Ti1 pairs at 7.15 Å that are parallel in this order have a mean cosine of −0.27.", "In a classical Monte Carlo (UppASD) the cooled state orders at 7.9 K, against 33 K in mean field. Since that state isn't the collinear order that was calculated, neither of its temperatures is given as a value. In a ferrimagnet the Curie–Weiss temperature describes only the susceptibility far above the transition, and says little about the transition itself.", "The remaining notes are on the crystal's structure and ground state.", "The magnetic order is undecided, since the lowest states are too close to rank with confidence."]}, "run_times": {"this_property": ["r²SCAN+U single point, 24 runs (spin-polarised): from 46 s (40 atoms, 48 k-points) to 7.8 min (80 atoms, 24 k-points) on 16 vCPUs, summing to 97 min.", "UppASD, classical Heisenberg Monte Carlo temperature scan with the model's ground state (4 spins and 14 couplings per cell, supercells of some thousands of spins): 41 s on 16 vCPUs (AMD EPYC).", "Together these used 26 vCPU-hours."]}}